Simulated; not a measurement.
{"formula": "Mg8SnBi2", "space_group": "C2/m", "property": "relaxed structure and formation energy", "method": {"name": "r²SCAN", "program": "our DFT code", "known_error": "On alloys and other crystals with few anions or none in our tests, it missed measured formation enthalpies by 0.05 eV per atom and volumes by 1.5% on average. Its competing phases and elements may have used any of our builds. Put on one zero, their energies agreed within 0.13 meV per atom in nine of ten, but about one magnetic run in fifty ended in another state."}, "notes": ["A learned potential took the relaxation's first steps, and DFT finished it. No distortion of lower symmetry was looked for, except any that an order of spins or orbitals brings, so the crystal may be unstable against one.", "The values with spin–orbit coupling rest on a further run, with no atom moved. All the others leave it out. In our tests on six compounds, our DFT code and VASP differed by 0.01 eV per atom on average in the coupling's effect on the formation energy.", "The hull is built from a list of measured and predicted phases of these elements, in the same method. Most of those were relaxed by a learned potential and then loosely by DFT, which in a few left the potential's cell as it was.", "Without spin–orbit coupling, which lowers free atoms of Tl, Pb, Bi and Po, the cohesive energy is too high.", "The states at the Fermi level are averaged over about 0.1 eV.", "A label such as Mg1 counts that element's sites, in the structure's order.", "The formation energy is relative to hcp Mg, grey Sn and rhombohedral Bi.", "Our list of phases has no other structure of this formula, so none was compared.", "r²SCAN puts grey tin, the reference for Sn, about 0.1 eV per atom too far below white tin, the metal (against the real difference in Mehl et al., arXiv:2010.07168). So a metal's formation energy can be about 0.1 eV too high for each Sn atom, as our fit to measured intermetallics also finds, with a wide scatter. That changes its energy above the hull only where elemental Sn is a competing phase."], "values": {"formation_energy_eV_per_atom": -0.106, "energy_above_hull_meV_per_atom": 113, "cohesive_energy_eV_per_atom": 2.06, "band_gap_eV": 0.0, "states_at_fermi_level_per_eV_per_atom": 0.38, "unenhanced_sommerfeld_coefficient_mJ_per_K2_per_mol_of_atoms": 0.89, "density_g_per_cm3": 4.58, "volume_Å3_per_atom": 24.08, "magnetic_order": "none", "formation_energy_with_spin_orbit_eV_per_atom": -0.093, "band_gap_with_spin_orbit_eV": 0.0, "states_at_fermi_level_with_spin_orbit_per_eV_per_atom": 0.37, "dimensions_of_bonding": 3, "is_polar": false, "nearest_neighbours_Å": {"Mg–Bi": 3.03, "Mg–Mg": 3.06, "Mg–Sn": 3.1}, "neighbours": {"Mg1": "8 Mg at 3.12 to 3.37 Å, 3 Bi (2 at 3.32 and 1 at 3.35 Å) and 1 Sn at 3.34 Å [cuboctahedron]", "Mg2": "3 Bi at 3.03 Å, 1 Sn at 3.10 Å and 8 Mg at 3.19 to 3.37 Å", "Mg3": "7 Mg at 3.06 to 3.35 Å, 2 Sn at 3.11 Å and 2 Bi at 3.17 Å", "Mg4": "9 Mg at 3.06 to 3.35 Å, 1 Bi at 3.11 Å and 2 Sn at 3.27 Å [cuboctahedron]", "Sn": "12 Mg at 3.10 to 3.34 Å [cuboctahedron]", "Bi": "9 Mg at 3.03 to 3.35 Å [1 more Mg at 3.85 Å]"}, "shortest_distances_of_other_pairs_Å": {"Bi–Bi": 3.89}, "lowest_mixture_of_other_formulas": [{"formula": "Mg3Bi2", "space_group": "Ia-3", "share_of_atoms": 0.455, "formation_energy_eV_per_atom": -0.324, "structure_is_from": "the Materials Project"}, {"formula": "Mg2Sn", "space_group": "Fm-3m", "share_of_atoms": 0.273, "formation_energy_eV_per_atom": -0.26, "structure_is_from": "the Materials Project"}, {"formula": "Mg", "share_of_atoms": 0.273}], "energy_above_that_mixture_meV_per_atom": 113}, "structure": {"cell": {"a": 16.139, "b": 4.485, "c": 7.6, "beta": 105.63}, "sites": [["Mg", "4i", 0.0924, 0, 0.4501], ["Mg", "4i", 0.1755, 0, 0.9065], ["Mg", "4i", 0.3702, 0, 0.8285], ["Mg", "4i", 0.4602, 0, 0.2801], ["Sn", "2a", 0, 0, 0], ["Bi", "4i", 0.2717, 0, 0.3077]], "relaxed_in": "r²SCAN", "before_relaxation": {"source": "a calculated one from the Alexandria database", "space_group": "C2/m", "cell": {"a": 16.331, "b": 4.594, "c": 7.485, "beta": 105.6}, "sites": [["Mg", "4i", 0.0889, 0, 0.4475], ["Mg", "4i", 0.1754, 0, 0.9057], ["Mg", "4i", 0.3683, 0, 0.8247], ["Mg", "4i", 0.4608, 0, 0.2809], ["Sn", "2a", 0, 0, 0], ["Bi", "4i", 0.2738, 0, 0.3174]]}}, "notes_on_the_results": {"notes": ["No lower state came from starting with parallel or opposed spins."]}, "run_times": {"relaxation_and_ground_state": ["The learned potential PET-MAD, first guess at the structure, which DFT may not use (11 atoms): 9 s on 4 vCPUs (AMD EPYC).", "Our DFT code, r²SCAN single point, 3 runs (11 atoms): from 10 s (135 k-points, light settings) to 16 s (36 k-points, spin-polarised) on 4 vCPUs (AMD EPYC), summing to 39 s.", "Our DFT code, r²SCAN single point, 8 runs: from 8 s to 13 s (both of those: 11 atoms, 135 k-points, spin-polarised, light settings) on 16 vCPUs (AMD EPYC), summing to 85 s.", "Our DFT code, r²SCAN relaxation, 2 runs (11 atoms, 6 steps): 13 s (160 k-points) and 22 s (392 k-points) on 16 vCPUs (AMD EPYC).", "Our DFT code, r²SCAN single point with band energies (11 atoms, 200 k-points, bands at 278 k-points): 15 s on 16 vCPUs (AMD EPYC).", "Our DFT code, r²SCAN single point with density of states (11 atoms, 80 k-points, 640-point k-mesh for the density of states): 12 s on 16 vCPUs (AMD EPYC).", "Our DFT code, r²SCAN+SOC single point with density of states (11 atoms, 80 k-points, 640-point k-mesh for the density of states): 31 s on 16 vCPUs (AMD EPYC).", "Together these used 51 vCPU-minutes."]}}